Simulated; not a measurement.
{"formula": "KSi2BO6", "space_group": "P2_12_12_1", "property": "spin–orbit splittings at the band edges", "method": {"name": "r²SCAN with spin–orbit coupling", "program": "dft", "known_error": "In our tests on 11 semiconductors with no atom heavier than tellurium, r²SCAN's split-off energies were typically 5% under the measured ones (in Carrier and Wei, arXiv:cond-mat/0403409), while its gaps are usually too narrow, and its spin splittings have had only one test against measurement (Sakano et al., arXiv:1205.3005)."}, "notes": ["The bands, and so the gap, were made self-consistent with spin–orbit coupling, with no atom moved.", "Coordinates of k are in the reciprocal axes of the conventional cell.", "The remaining notes are on the crystal's structure and ground state.", "The gap in r²SCAN is typically 20 to 30% too narrow, by our tests."], "values": {"r²SCAN_gap_without_the_coupling_eV": 6.19, "r²SCAN_gap_with_the_coupling_eV": 6.19, "valence_top_at": "near k = (0.38, 0, 0)", "conduction_bottom_at": "Γ", "valence_spin_splitting_meV": 2, "conduction_spin_splitting_meV": 0, "conduction_spin_splitting_coefficient_α_eV_Å": "under 0.05"}, "structure": {"cell": {"a": 4.705, "b": 9.96, "c": 10.445}, "sites": [["K", "4a", 0.2004, 0.0332, 0.3112], ["Si", "4a", 0.2134, 0.3915, 0.4349], ["Si", "4a", 0.2339, 0.3016, 0.9244], ["B", "4a", 0.2101, 0.2315, 0.6572], ["O", "4a", 0.0136, 0.3043, 0.3408], ["O", "4a", 0.0245, 0.8046, 0.472], ["O", "4a", 0.0454, 0.12, 0.6035], ["O", "4a", 0.1117, 0.255, 0.7891], ["O", "4a", 0.1234, 0.5502, 0.4197], ["O", "4a", 0.1663, 0.357, 0.5851]], "relaxed_in": "r²SCAN", "starting_structure": "a measured one from the Crystallography Open Database"}, "ground_state": {"method": "r²SCAN", "program": "dft", "energy_above_hull_meV_per_atom": 0, "magnetic_order": "none"}, "notes_on_the_results": {"notes": ["Without the coupling, neither edge is a threefold level that lies clear of the other bands, so no split-off energy is given.", "Spins at the valence edge: the band's two branches lie 1.5 meV apart. The edge lies 0.167 Å⁻¹ from the zone-boundary point k = (0.5, 0, 0), where time reversal makes them meet, and 14 meV higher than the band there. That is more than the splitting, so the edge has been moved by something else, and no linear coefficient describes it.", "Spins at the conduction edge: the band's two branches lie within 1 meV of each other. Near Γ they have no splitting that is linear in k, or one with a coefficient under 0.05 eV Å."]}, "run_times": {"this_property": ["r²SCAN+SOC single point with band energies (40 atoms, 24 k-points, with a search for the band edges over many further k-points): 3.2 min on 16 vCPUs (AMD EPYC)."]}}